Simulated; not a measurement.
{"formula": "Sr5Se4S", "space_group": "I4/mmm", "property": "Seebeck coefficient against doping and temperature", "of": {"carriers": "holes"}, "method": {"name": "Boltzmann equation at a constant relaxation time, on HSE06's bands with spin–orbit coupling, as our own script fitted them to its levels and r²SCAN's", "program": "The DFT code and BoltzTraP2 26.3.1", "known_error": "In our only tests with gaps over 1 eV in r²SCAN, on three oxides and TiCoSb, whose gaps reach 2.2 eV, it fell short of all 14 measured coefficients, typically by a third. Our checks add no k-points between the lines that a note describes, so a value can occasionally be off by several times what they show, above all where many bands cross near an edge, as in a supercell."}, "notes": ["Each mass is that of one parabolic band with as many holes and the same conductivity or Seebeck coefficient.", "The values without an axis are for grains of all orientations side by side.", "While one sign of carrier conducts, the coefficient depends on how the relaxation time changes with energy, and not on its length. The second set of values has scattering in proportion to the density of states, which in doped crystals missed measurements by more, nearly always falling short, and sometimes had the wrong sign.", "Doping only moves the Fermi level in the static crystal's bands, which is crude at 10²¹ per cm³. Phonon drag and polarons are left out, and whether the crystal can be so doped or so heated isn't calculated.", "The remaining notes are on the crystal's structure and ground state.", "The gap in r²SCAN+rVV10 is typically 20 to 30% too narrow, by our tests."], "caution": "Some of these results are doubtful; see the notes after them.", "structure": {"cell": {"a": 4.384, "c": 30.978}, "sites": [["Sr", "2a", 0, 0, 0], ["Sr", "4e", 0, 0, 0.1998], ["Sr", "4e", 0, 0, 0.4022], ["Se", "4e", 0, 0, 0.0992], ["Se", "4e", 0, 0, 0.3008], ["S", "2b", 0, 0, 0.5]], "relaxed_in": "r²SCAN+rVV10", "starting_structure": "a calculated one from the Alexandria database"}, "values": {"net_doping_per_cm3": [1e+18, 1e+19, 1e+20, 1e+21], "seebeck_coefficient_microvolt_per_K": {"300 K": [482, 290, 121, 36], "600 K": [581, 384, 197, 73], "900 K": [644, 446, 255, 113]}, "seebeck_coefficient_with_scattering_by_density_of_states_microvolt_per_K": {"300 K": [405, 217, 81, 9], "600 K": [514, 318, 139, 18], "900 K": [572, 374, 185, 37]}, "seebeck_coefficient_by_axis_microvolt_per_K": {"a": {"300 K": [477, 285, 118, 38], "600 K": [579, 382, 197, 76], "900 K": [645, 448, 257, 114]}, "c": {"300 K": [512, 317, 134, 23], "600 K": [589, 391, 197, 60], "900 K": [640, 442, 247, 103]}}, "conductivity_over_relaxation_time_1e18_per_ohm_m_s": {"300 K": [0.038, 0.38, 3.4, 23], "600 K": [0.032, 0.32, 3.0, 22], "900 K": [0.028, 0.28, 2.7, 21]}, "conductivity_over_relaxation_time_by_axis_1e18_per_ohm_m_s": {"a": {"300 K": [0.049, 0.48, 4.2, 28], "600 K": [0.04, 0.4, 3.7, 27], "900 K": [0.035, 0.34, 3.3, 26]}, "c": {"300 K": [0.018, 0.18, 1.9, 11], "600 K": [0.017, 0.17, 1.7, 10], "900 K": [0.015, 0.15, 1.5, 10]}}, "fermi_level_below_the_valence_band_top_eV": {"300 K": [-0.08, -0.01, 0.07, 0.3], "600 K": [-0.22, -0.1, 0.04, 0.29], "900 K": [-0.38, -0.2, -0.01, 0.26]}, "conductivity_mass_in_electron_masses": {"300 K": [0.73, 0.75, 0.82, 1.3], "600 K": [0.87, 0.87, 0.93, 1.3], "900 K": [1.0, 1.0, 1.0, 1.4]}, "seebeck_mass_in_electron_masses": {"300 K": [0.92, 0.94, 0.99, 1.2], "600 K": [0.99, 0.99, 1.0, 1.3], "900 K": [1.1, 1.1, 1.1, 1.4]}, "highest_power_factor_over_relaxation_time_1e10_W_per_m_K2_s": {"300 K": 5.2, "600 K": 13, "900 K": 26}, "doping_at_that_power_factor_per_cm3": {"300 K": 7e+19, "600 K": 2e+20, "900 K": 1e+21}, "seebeck_coefficient_at_that_power_factor_microvolt_per_K": {"300 K": 144, "600 K": 143, "900 K": 113}, "gap_of_these_bands_eV": 2.95}, "ground_state": {"method": "r²SCAN+rVV10", "program": "dft", "energy_above_hull_meV_per_atom": 7, "magnetic_order": "none"}, "notes_on_the_results": {"notes": ["The bands are r²SCAN's, corrected by a fit to HSE06's own levels at 36 k-points. Near the edges the fit misses a point that is left out of it by about 1 meV, on average.", "The bands have a gap of 2.95 eV, against a gap of 2.52 eV in r²SCAN with spin–orbit coupling.", "The sums count the calculated bands' states within 1.2 eV of the band edges, with BoltzTraP2's limit on the Fermi function's argument (fd._FD_XMAX) set to 60. For the second set, our script finds the mean squared velocity at each energy in bins of 0.005 meV, on up to eight randomly shifted k-meshes.", "BoltzTraP2 interpolated the bands from 548 k-points that symmetry leaves distinct, and misses further points near the edges by about 1 meV. The crystal's lattice planes lie up to 15.5 Å apart, so each k-point near a band edge was put on a line of 16 across the zone, at right angles to those planes. As a check, the sums were repeated with lines of half as many, and with a Fourier series that is smoother from one line to the next, each time with other random shifts. That changes the given tables of Seebeck coefficients and conductivities by 2% or less, with a coefficient's size taken as at least 86 μV/K and at most 500.", "The highest power factor is sought among the dopings of 10¹⁷ to 10²¹ per cm³ that give the coefficient the carriers' own sign, and leave the Fermi level within 0.5 eV of the gap. At 900 K it is still rising at one of those limits."]}, "run_times": {"this_property": ["r²SCAN single point, 2 runs (10 atoms): 8 s (49 k-points) and 16 s (144 k-points) on 4 vCPUs (AMD EPYC).", "r²SCAN single point with band energies, 2 runs (10 atoms, 49 k-points): 11 s (bands at 10 k-points) and 12 s (bands at 33 k-points) on 4 vCPUs (AMD EPYC).", "r²SCAN+SOC single point with band energies, 5 runs (10 atoms, 49 k-points): from 10 s (bands at 6 k-points) to 32 s (bands at 90 k-points) on 16 vCPUs (AMD EPYC), summing to 1.7 min.", "Gaussian-process model of a hybrid's correction to the bands, 3 runs: 1 to 2 s each on 4 vCPUs (AMD EPYC), summing to 5 s.", "HSE06+SOC single point with band energies, 3 runs (10 atoms, 25 k-points, light settings): from 56 s (bands at 9 k-points) to 92 s (bands at 12 k-points) on 16 vCPUs (AMD EPYC), summing to 3.9 min.", "r²SCAN+SOC single point with band energies, 4 runs (10 atoms, 49 k-points): from 30 s (bands at 95 k-points) to 1.7 min (bands at 94 k-points) on 16 vCPUs (Intel Xeon), summing to 5.2 min.", "BoltzTraP2, band interpolation and Boltzmann transport, 3 runs (10 atoms, 17 bands): from 21 s to 31 s (both of those: 548 irreducible k-points) on 4 vCPUs (AMD EPYC), summing to 74 s.", "Together these used 3.0 vCPU-hours."]}}